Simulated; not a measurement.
{"material": "rock-salt MgO, as a (001) film at −2% biaxial strain", "wanted": "its permittivity, soft modes and gap, as a capacitor's dielectric", "series": ["rock-salt MgO, as a (hkl) film at −2% biaxial strain: the film's plane changes", "rock-salt MgO, as a (001) film under biaxial strain: the strain changes"], "method": "Plane-wave PAW DFT in VASP 6.6.1 (a patched build, r10), at 0 K and without spin, in a neutral periodic cell, Mg₈O₈. It has a cutoff of 600 eV, mostly the GW potentials, a correction for Pulay stress, and 32 k-points, moved a quarter of a step off Γ. The learned potential PET-MAD searched for distortions from 33 shaken starts, and PBEsol relaxed its lowest minimum. Each functional relaxed the atoms and the lattice itself, and went on downhill wherever a vibration at Γ was unstable, alone or with a strain, whose stiffness was taken from the learned potential. So only distortions with this cell's period were tried. The film is a bulk cell with no surfaces, which can stretch and shear out of its plane. Its strain is counted from the stress-free cell's lattice in the same functional, made cubic at its own volume, and is positive in tension. Force constants are by central differences: along all 45 directions in PBEsol, and along the soft and polar ones (3 in r²SCAN+rVV10 and 3 in the LDA) in the others, with PBEsol's between the rest. Optical permittivities and Born charges are by perturbation theory, which VASP doesn't have for meta-GGAs. So each permittivity that is labelled r²SCAN+rVV10 has that functional's structure and forces, but PBEsol's optical part and Born charges on that structure. For fields of 1 MV/cm, the atoms are relaxed at fixed strain under the field's forces on their zero-field Born charges, with the symmetry that the field leaves. Gaps are on a finer mesh through Γ. A hybrid's is for the r²SCAN+rVV10 structure, as PBEsol's gap there plus the hybrid's change from it on a coarse mesh. The dielectric-dependent hybrid is PBE0 with its share of exact exchange set to 1 over PBEsol's mean optical permittivity there. G₀W₀'s gap is likewise PBEsol's plus its change, from PBEsol's orbitals in the primitive cell, with full-frequency screening and the basis extrapolated from cutoffs of 250 and 400 eV.", "definitions": "Permittivities are relative and at fixed strain, for one domain with classical ions at 0 K, and have no part from moving walls, hopping defects or carriers. a, b and c are the conventional axes of the ideal rock-salt structure, as this cell deforms them. Where it shears them, values along a, b and c are along the three perpendicular directions that lie nearest to them. A mean is a third of the trace. A numerical range is for every force constant being 0.1 eV/Å² stiffer or softer, and a permittivity is given as over a value where a direction that carries a dipole is too flat to resolve. The permittivity between two fields is the change in electric displacement over the change in field, each applied to the relaxed cell. An axis's soft mode is the lowest transverse vibration that gives at least a tenth of the ions' permittivity along it, or else the one that gives most. Where several give about a tenth, a slight change in the forces can change which that is. Even with no strain, a film's plane can split equal vibrations, and so their share. A negative frequency is an imaginary one. A polar distortion is one that allows a polarisation which the ions on their ideal sites wouldn't, and may be only a dopant's off-centring. Shifts are from the nearest ideal sites, less the anions' mean shift. Their polarisation has no part from the electrons, and includes that of the atoms that move around a dopant or vacancy, which isn't ferroelectricity. Space groups hold within 0.012 Å, and coordinations are Hoppe's effective ones. A cell's framework is the bonds of the cations on Mg's sites, up to 1.3 times each one's mean length. The cell counts as its phase while it keeps most of the ideal framework's bonds, gains few others, and keeps roughly its shape, so it may be tilted, distorted, or rebuilt around a dopant.", "known_errors": ["Against measurements, where the first method is judged by marks that were set beforehand. In these checks alone, a cell with any polar distortion counts as having a 1/ε of 0, since none of the measured crystals is ferroelectric.", "1/ε of rock-salt oxides at room temperature, in r²SCAN+rVV10, PBEsol and the LDA: 4 values are off by a mean 20%, 32% and 29%, or with signs −18%, −32% and −27% (mark 20%). That passes.", "1/ε between undoped oxides or their axes, in r²SCAN+rVV10, PBEsol and the LDA: 20 changes are off by 23%, 24% and 26% of their mean size (mark 50%); the sign is right in 20, 20 and 20 of 20 (mark 80%). That passes. Scored again afterwards, with each polar cell's own permittivity: 20 changes are off by 24%, 26% and 26% of their mean size; the sign is right in 20, 19 and 20 of 20.", "Anatase's soft mode under strain, with no measurement on strained rutile, in r²SCAN+rVV10, PBEsol and the LDA: 3 changes are off by 113%, 121% and 62% of their mean size (mark 50%); the sign is right in 3, 3 and 3 of 3 (mark 100%). That misses.", "The permittivity in a field has no check against measurements for such oxides.", "Undoped oxides' soft modes at room temperature, in r²SCAN+rVV10, PBEsol and the LDA: 11 values are off by a mean 17%, 27% and 15%, or with signs −14%, −27% and −9% (mark 15%). That misses.", "Lattice constants from rutile to RuO₂, IrO₂ and SnO₂, in r²SCAN+rVV10, PBEsol and the LDA: 6 changes are off by 10%, 17% and 16% of their mean size (mark 20%); the sign is right in 6, 6 and 6 of 6 (mark 100%). That passes.", "Undoped oxides' lattice constants at room temperature, in r²SCAN+rVV10, PBEsol and the LDA: 12 values are off by a mean 0.2%, 0.3% and 1.2%, or with signs −0.2%, −0.3% and −1.2% (mark 0.5%). That passes.", "Undoped oxides' optical permittivity, which for the first method is PBEsol's on its structure, in r²SCAN+rVV10, PBEsol and the LDA: 7 values are off by a mean 15%, 16% and 15%, or with signs 15%, 16% and 15% (mark 10%). That misses.", "Undoped oxides' gaps, mostly optical ones, in HSE06, the dielectric-dependent hybrid, r²SCAN+rVV10, PBEsol and the LDA: 18 values are off by a mean 8%, 6%, 29%, 42% and 40%, or with signs −2.6%, 3.0%, −29%, −42% and −40% (mark 10%); 11 changes are off by 38%, 20%, 38%, 48% and 43% of their mean size (mark 50%); the sign is right in 10, 11, 10, 9 and 10 of 11 (mark 80%). That passes.", "Measured films of about Mg₁₃Be₃O₁₆ have a permittivity of 18 (Lee and others), nearly twice MgO's, which this method misses: r²SCAN+rVV10 gives about 9.6, against MgO's 9.5.", "A finer k-mesh moved a soft mode's force constant by up to 0.1 eV/Å² in rutile, anatase and SrTiO₃, which is about 3% of a permittivity of 100, and 30% of one of 1,000. Equivalent axes can differ by as much. Four cases were repeated whole on finer meshes, which moved their gaps by under 1%.", "In the first 63 repeats in Quantum ESPRESSO, with other potentials, PBEsol's 1/ε differed by a median 3%. Soft crystals differed more: KTaO₃'s permittivity was about 330 here and 2,500 there, and BaO's 109 and 75.", "The learned potential slightly favours polar forms. Of the first 135 cells that were searched again from another seed, two ended lower, by 1 and 4 meV per formula unit. "], "static_permittivity_normal_to_the_film": {"r²SCAN+rVV10": 11.7, "PBEsol": 12.7, "LDA": 11.7}, "static_permittivity_along_a_b_c": {"r²SCAN+rVV10": [7.78, 7.78, 11.7], "PBEsol": [8.24, 8.24, 12.7], "LDA": [7.75, 7.75, 11.7]}, "mean_static_permittivity": {"r²SCAN+rVV10": 9.07, "PBEsol": 9.73, "LDA": 9.06}, "optical_permittivity_along_a_b_c": {"PBEsol on the r²SCAN+rVV10 structure": [3.09, 3.09, 3.17], "PBEsol": [3.11, 3.11, 3.2], "LDA": [3.05, 3.05, 3.13]}, "normal to the film": {"static_permittivity's_numerical_range": {"r²SCAN+rVV10": [11.6, 11.8], "PBEsol": [12.6, 12.8], "LDA": [11.6, 11.8]}, "permittivity_between_fields_of_±1_MV_per_cm": {"r²SCAN+rVV10": 11.7, "PBEsol": 12.7, "LDA": 11.7}, "polarisation_gained_in_each_field_uC_per_cm2": {"r²SCAN+rVV10": [0.94, 0.94], "PBEsol": [1.04, 1.04], "LDA": [0.95, 0.95]}, "energy_stored_in_each_field_J_per_cm3": {"r²SCAN+rVV10": [0.47, 0.47], "PBEsol": [0.52, 0.52], "LDA": [0.48, 0.48]}}, "soft_mode_along_a_b_c_per_cm": {"r²SCAN+rVV10": [479, 479, 362], "PBEsol": [456, 456, 340], "LDA": [481, 481, 362]}, "its_share_of_the_ions'_permittivity": {"r²SCAN+rVV10": [1.0, 1.0, 1.0], "PBEsol": [1.0, 1.0, 1.0], "LDA": [1.0, 1.0, 1.0]}, "the_cell's_lowest_and_highest_optical_vibration_per_cm": {"PBEsol": [271, 584]}, "gap_eV": {"r²SCAN+rVV10": 5.99, "PBEsol": 4.87, "LDA": 5.29, "HSE06": 6.91, "dielectric-dependent hybrid": 8.39, "G₀W₀": 8.08}, "dielectric-dependent_hybrid's_share_of_exact_exchange": 0.32, "space_group": {"r²SCAN+rVV10": "I4/mmm", "PBEsol": "I4/mmm", "LDA": "I4/mmm"}, "a_b_c_A": {"r²SCAN+rVV10": [4.103, 4.103, 4.238], "PBEsol": [4.126, 4.126, 4.265], "LDA": [4.078, 4.078, 4.213]}, "angles_deg": {"r²SCAN+rVV10": [90.0, 90.0, 90.0], "PBEsol": [90.0, 90.0, 90.0], "LDA": [90.0, 90.0, 90.0]}, "volume_per_formula_unit_A3": {"r²SCAN+rVV10": 17.84, "PBEsol": 18.16, "LDA": 17.52}, "mean_polar_shift_of_Mg_along_a_b_c_A": {"r²SCAN+rVV10": [0.0, 0.0, 0.0], "PBEsol": [0.0, 0.0, 0.0], "LDA": [0.0, 0.0, 0.0]}, "as_a_film": {"normal_along_a_b_c": [0.0, 0.0, 1.0], "mean_stress_in_the_plane_GPa": {"r²SCAN+rVV10": -8.4, "PBEsol": -7.6, "LDA": -8.5}, "energy_over_the_stress-free_cell_meV_per_formula_unit": {"r²SCAN+rVV10": 18.3, "PBEsol": 16.9, "LDA": 18.2}}, "what_explains_them_in_r²SCAN+rVV10": {"by_element": {"Mg": {"mean_bond_A": 2.071, "shortest_bond_A": 2.052, "coordination": 6.0, "largest_shift_A": 0.0, "mean_PBEsol_born_charge_along_a_b_c_e": [1.94, 1.94, 1.97]}, "O": {"largest_shift_A": 0.0, "mean_PBEsol_born_charge_along_a_b_c_e": [-1.94, -1.94, -1.97]}}, "framework's_bonds": {"ideal": 48, "lost": 0, "new": 0}, "valence_edge": {"over_the_mean_potential_at_the_oxygen_cores_eV": 121.35, "elements'_shares": {"O": 0.98}}, "conduction_edge": {"over_the_mean_potential_at_the_oxygen_cores_eV": 127.34, "elements'_shares": {"O": 0.51, "Mg": 0.49}}}, "changes": {"from": "rock-salt MgO, as a (001) film at 0% biaxial strain", "1000 over the static permittivity normal to the film": {"r²SCAN+rVV10": -20.2, "PBEsol": -20.4, "LDA": -20.5, "methods_agree_on_the_sign": "yes"}, "1000 over the mean static permittivity": {"r²SCAN+rVV10": 4.4, "PBEsol": 3.8, "LDA": 4.2, "methods_agree_on_the_sign": "yes"}, "the permittivity between fields of ±1 MV/cm normal to the film": {"r²SCAN+rVV10": 2.29, "PBEsol": 2.6, "LDA": 2.27, "methods_agree_on_the_sign": "yes"}, "the gap, in eV": {"r²SCAN+rVV10": 0.24, "PBEsol": 0.22, "LDA": 0.24, "HSE06": 0.25, "dielectric-dependent hybrid": 0.28, "G₀W₀": 0.28, "methods_agree_on_the_sign": "yes"}}, "r²SCAN+rVV10_structure": {"cell_A": [[4.103, 0.0, 4.238], [0.0, 4.103, 4.238], [0.0, -4.103, 4.238]], "fractional_positions": {"Mg": "0.0000 0.0000 0.5000; 0.0000 0.0000 0.0000; 0.0000 0.5000 0.0000; 0.5000 0.0000 0.0000; 0.5000 0.0000 0.5000; 0.0000 0.5000 0.5000; 0.5000 0.5000 0.0000; 0.5000 0.5000 0.5000", "O": "0.0000 0.2500 0.2500; 0.5000 0.2500 0.7500; 0.0000 0.2500 0.7500; 0.5000 0.7500 0.2500; 0.0000 0.7500 0.7500; 0.5000 0.2500 0.2500; 0.0000 0.7500 0.2500; 0.5000 0.7500 0.7500"}}, "run_times": ["a search with the learned potential PET-MAD, 2 runs (16 atoms): 26 s each on 16 vCPUs (AMD EPYC, Intel Xeon).", "PBEsol relaxation in VASP, 4 runs (16 atoms): 27 to 63 s each on 16 vCPUs (AMD EPYC, Intel Xeon).", "PBEsol forces on displaced atoms in VASP, 2 runs (16 atoms): 86 to 154 s each on 16 vCPUs (AMD EPYC, Intel Xeon).", "r²SCAN+rVV10 relaxation in VASP, 2 runs (16 atoms): 277 to 439 s each on 16 vCPUs (AMD EPYC, Intel Xeon).", "PBEsol permittivity and Born charges by perturbation theory in VASP, 3 runs (16 atoms): 111 to 240 s each on 16 vCPUs (AMD EPYC, Intel Xeon).", "r²SCAN+rVV10 forces on displaced atoms in VASP, 3 runs (16 atoms): 186 to 383 s each on 16 vCPUs (AMD EPYC, Intel Xeon).", "r²SCAN+rVV10 relaxation under constant forces in VASP (16 atoms): 406 s on 16 vCPUs (AMD EPYC).", "r²SCAN+rVV10 levels on a fine mesh in VASP (16 atoms): 96 s on 16 vCPUs (AMD EPYC).", "PBEsol relaxation under constant forces in VASP (16 atoms): 64 s on 16 vCPUs (AMD EPYC).", "PBEsol levels on a fine mesh in VASP, 3 runs (16 atoms): 38 to 51 s each on 16 vCPUs (AMD EPYC, Intel Xeon).", "LDA relaxation in VASP, 2 runs (16 atoms): 36 to 53 s each on 16 vCPUs (AMD EPYC, Intel Xeon).", "LDA forces on displaced atoms in VASP, 2 runs (16 atoms): 42 to 101 s each on 16 vCPUs (AMD EPYC).", "LDA permittivity and Born charges by perturbation theory in VASP (16 atoms): 92 s on 16 vCPUs (Intel Xeon).", "LDA relaxation under constant forces in VASP (16 atoms): 29 s on 16 vCPUs (Intel Xeon).", "LDA levels on a fine mesh in VASP (16 atoms): 24 s on 16 vCPUs (Intel Xeon).", "HSE06 single point in VASP, 2 runs (16 atoms): 95 to 140 s each on 32 vCPUs (AMD EPYC, Intel Xeon).", "dielectric-dependent hybrid single point in VASP (16 atoms): 104 s on 32 vCPUs (AMD EPYC).", "PBEsol levels corrected by G₀W₀ in VASP (2 atoms): 146 s on 32 vCPUs (AMD EPYC)."]}